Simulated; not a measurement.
{"formula": "ZrNbCo", "space_group": "Fmmm", "property": "magnetic ground state among collinear orders", "method": {"name": "r²SCAN", "program": "dft", "known_error": "On metals of V to Ni other than oxides and halides in our tests, it told rightly whether a magnet has a net moment or is an antiferromagnet in 82 of 96, made strong magnets' net moments 14% too large on average, and gave moments to 13 of 22 that have no magnetic order. Its competing phases and elements may have used any of our builds. Put on one zero, their energies agreed within 0.13 meV per atom in nine of ten, but about one magnetic run in fifty ended in another state."}, "notes": ["r²SCAN puts the magnetic metals Cr, Fe and Co too low in energy beside many of their compounds, so one that has been made can seem unstable, most of all where that element is among its competing phases.", "This is the lowest state found from 11 collinear starts."], "values": {"magnetic_order": "none", "kind_of_order_is_decided_in_this_method": true, "net_moment_μB_per_formula_unit": 0.0}, "structure": {"cell": {"a": 5.212, "b": 8.663, "c": 8.829}, "sites": [["Zr", "8h", 0, 0.1667, 0], ["Nb", "8i", 0, 0, 0.3379], ["Co", "8f", 0.25, 0.25, 0.25]], "relaxed_in": "r²SCAN", "starting_structure": "a calculated one from the Alexandria database"}, "ground_state": {"method": "r²SCAN", "program": "dft", "energy_above_hull_meV_per_atom": 106}}